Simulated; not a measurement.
{"formula": "Cr2WO6", "space_group": "P4_2/mnm", "property": "Raman spectrum", "method": {"name": "harmonic modes at Γ, from force constants by displacements in r²SCAN+U, and Raman tensors by perturbation theory in PBEsol, with Placzek's formula for a powder's areas at 532 nm and 300 K, off resonance", "program": "The DFT code, with our own scripts for the modes, their symmetries and their areas", "known_error": "In our tests on 11 magnets with a gap, ten of them with a U, half of 62 measured Raman lines were met within 1.2%, and nine in ten within 3.8%."}, "notes": ["Strongest means of largest area. Widths aren't calculated, and a narrow line may stand taller.", "At third order the DFT code takes a magnet only in a GGA without a U, whose gap is usually far too narrow, and the response may then be several times too large. So the lines' areas, the permittivity and any longitudinal frequency are unsettled, and nothing that rests on them counts as a value.", "Only a few kinds of bond are examined in naming a mode's motion, so it may also stretch others.", "Scattering by magnons is left out.", "The values leave out spin–orbit coupling.", "The remaining notes are on the crystal's structure and ground state.", "In our tests on oxides, the gap in r²SCAN with a U missed measured ones by 0.5 eV on average, and was about as often too wide as too narrow.", "r²SCAN+U can choose the wrong magnetic order, or give one to a crystal that really has none."], "caution": "Some of these results are doubtful; see the notes after them.", "structure": {"cell": {"a": 4.587, "c": 8.892}, "sites": [["Cr", "4e", 0, 0, 0.3351], ["W", "2a", 0, 0, 0], ["O", "4f", 0.299, 0.299, 0], ["O", "8j", 0.3048, 0.3048, 0.3396]], "relaxed_in": "r²SCAN+U (U = 1 eV on Cr and 3 eV on W)", "starting_structure": "a measured one from the Crystallography Open Database"}, "values": {"lines_allowed_by_symmetry": 16, "strongest_line_cm-1": null, "strongest_line_percent_of_area": null, "strongest_line_efficiency_1e-9_per_cm_per_sr": null, "total_efficiency_1e-9_per_cm_per_sr": null, "lines": [{"frequency_cm-1": 147, "symmetry": "B1g", "area_percent_of_strongest": null, "kinetic_energy_and_motion": "O 100%"}, {"frequency_cm-1": 210, "symmetry": "Eg", "area_percent_of_strongest": null, "kinetic_energy_and_motion": "Cr 81%, O 19%"}, {"frequency_cm-1": 298, "symmetry": "Eg", "area_percent_of_strongest": null, "kinetic_energy_and_motion": "Cr 79%, O 21%"}, {"frequency_cm-1": 336, "symmetry": "Eg", "area_percent_of_strongest": null, "kinetic_energy_and_motion": "O 80%, Cr 20%"}, {"frequency_cm-1": 350, "symmetry": "B2g", "area_percent_of_strongest": null, "kinetic_energy_and_motion": "Cr 80%, O 20%"}, {"frequency_cm-1": 368, "symmetry": "A1g", "area_percent_of_strongest": null, "kinetic_energy_and_motion": "Cr 99%"}, {"frequency_cm-1": 423, "symmetry": "B1g", "area_percent_of_strongest": null, "kinetic_energy_and_motion": "O 100%"}, {"frequency_cm-1": 455, "symmetry": "Eg", "area_percent_of_strongest": null, "kinetic_energy_and_motion": "O 85%; stretches Cr–O"}, {"frequency_cm-1": 517, "symmetry": "Eg", "area_percent_of_strongest": null, "kinetic_energy_and_motion": "O 96%; stretches Cr–O"}, {"frequency_cm-1": 549, "symmetry": "A1g", "area_percent_of_strongest": null, "kinetic_energy_and_motion": "O 99%; stretches Cr–O"}, {"frequency_cm-1": 645, "symmetry": "Eg", "area_percent_of_strongest": null, "kinetic_energy_and_motion": "O 98%; stretches W–O and Cr–O"}, {"frequency_cm-1": 647, "symmetry": "B2g", "area_percent_of_strongest": null, "kinetic_energy_and_motion": "O 83%, Cr 17%; stretches Cr–O"}, {"frequency_cm-1": 671, "symmetry": "B2g", "area_percent_of_strongest": null, "kinetic_energy_and_motion": "O 98%; stretches W–O"}, {"frequency_cm-1": 675, "symmetry": "A1g", "area_percent_of_strongest": null, "kinetic_energy_and_motion": "O 100%; stretches W–O and Cr–O"}, {"frequency_cm-1": 847, "symmetry": "A1g", "area_percent_of_strongest": null, "kinetic_energy_and_motion": "O 100%; stretches W–O and Cr–O"}, {"frequency_cm-1": 861, "symmetry": "B2g", "area_percent_of_strongest": null, "kinetic_energy_and_motion": "O 98%; stretches W–O and Cr–O"}], "optical_modes_by_where_symmetry_allows_them": {"Raman": "4A1g + 2B1g + 4B2g + 6Eg", "infrared": "4A2u + 8Eu", "neither Raman nor infrared": "A1u + 2A2g + 5B1u + B2u"}, "mean_electronic_permittivity_in_PBEsol": null}, "ground_state": {"method": "r²SCAN+U", "program": "dft", "energy_above_hull_meV_per_atom": 0, "magnetic_order": "antiferromagnetic"}, "notes_on_the_results": {"notes": ["By the unsettled areas, the line of largest area, at 847 cm⁻¹ and of symmetry A1g, has an efficiency of 38230 × 10⁻⁹ per cm and steradian, and 71% of the area of all the lines. Together, they have 53746 × 10⁻⁹ per cm and steradian.", "In the vibration at 847 cm⁻¹, with the largest move of an atom taken as 0.1 Å, the first-order changes of length include +0.09 to +0.10 Å for W–O (1.91 to 1.94 Å long, and changing most at 1.91) and −0.08 to 0.00 Å for Cr–O (1.96 to 2.00 Å long, and changing most at 1.98).", "For the three strongest lines by the unsettled areas, the sites with at least 15% of the kinetic energy are: O2 (72%) and O1 (28%) in the A1g line at 847 cm⁻¹; O2 (66%) and O1 (32%) in the B2g line at 861 cm⁻¹; O2 (95%) in the A1g line at 549 cm⁻¹. An element's sites are numbered in the structure's order.", "With a least direct gap of only 0.67 eV in PBEsol, the Raman strengths are rough, and in our test a gap of 1.2 eV gave ZnO the wrong strongest line. They grow fast as a gap narrows, so any error in the gap shows in them, and a laser of 2.33 eV that is near the real gap, or above it, gives other strengths, by resonance.", "A separate calculation of its harmonic spectrum, by frozen waves, found no imaginary mode at its own wavevectors."]}, "run_times": {"this_property": ["r²SCAN+U finite-difference Γ-point phonons with their ground state (18 atoms, 72 k-points, spin-polarised): 3.7 min on 16 vCPUs (AMD EPYC).", "PBEsol single point, 2 runs (18 atoms, spin-polarised): 8 s (75 k-points) and 22 s (192 k-points) on 4 vCPUs (AMD EPYC).", "PBEsol DFPT Raman tensors and χ⁽²⁾ with their ground state (18 atoms, 75 k-points, 256-point k-mesh for the field's response in a reduced basis, spin-polarised): 12 min on 16 vCPUs (AMD EPYC).", "PBEsol single point with band energies (18 atoms, 192 k-points, bands at 73 k-points, spin-polarised): 16 s on 16 vCPUs (AMD EPYC).", "PBEsol single point with band energies (18 atoms, 192 k-points, bands at 17 k-points, spin-polarised): 28 s on 4 vCPUs (Intel Xeon).", "Together these used 4.3 vCPU-hours."]}}